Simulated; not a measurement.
{"formula": "Ba2BiO4", "space_group": "C2", "property": "Pockels effect", "method": {"name": "r²SCAN perturbation theory for χ⁽²⁾, the Raman tensors, the Born charges and the vibrations at Γ, in a clamped cell at 0 K and at low optical frequency", "program": "The DFT code, with our own scripts for combining those by Veithen, Gonze and Ghosez's formula", "known_error": "The error of these figures isn't known, since our tests against measurement counted no such run."}, "notes": ["Where a cation has a lone pair, as Pb, Bi and Sn can, r²SCAN can greatly overstate the polar distortion, as it did in PbTiO₃ and Sn₂P₂S₆.", "The values leave out spin–orbit coupling.", "The remaining notes are on the crystal's structure and ground state.", "The ground state's two gaps alone don't show whether spin–orbit coupling has inverted the bands."], "caution": "Some of these results are doubtful; see the notes after them.", "structure": {"cell": {"a": 27.573, "b": 6.209, "c": 6.211, "beta": 103}, "sites": [["Ba", "4c", 0.0516, 0, 0.2902], ["Ba", "4c", 0.0522, 0.5297, 0.8173], ["Ba", "4c", 0.1984, 0.0335, 0.4581], ["Ba", "4c", 0.1993, 0.5081, 0.9323], ["Bi", "4c", 0.125, 0.0197, 0.8742], ["Bi", "4c", 0.1251, 0.5166, 0.3774], ["O", "4c", 0.041, 0.5565, 0.2634], ["O", "4c", 0.0452, 0.9921, 0.8257], ["O", "4c", 0.1135, 0.258, 0.6217], ["O", "4c", 0.1252, 0.2604, 0.1154], ["O", "4c", 0.125, 0.7772, 0.6348], ["O", "4c", 0.1342, 0.779, 0.1231], ["O", "4c", 0.2045, 0.0532, 0.9211], ["O", "4c", 0.2112, 0.467, 0.5213]], "relaxed_in": "r²SCAN", "starting_structure": "a guess, made by putting other elements into another crystal's structure, and relaxing or resizing it with learned potentials"}, "values": {"largest_r_pm_per_V": null, "largest_n3r_pm_per_V": null, "largest_n3r_over_the_permittivity_along_the_field_pm_per_V": null}, "ground_state": {"method": "r²SCAN", "program": "dft", "energy_above_hull_meV_per_atom": 0, "magnetic_order": "none"}, "notes_on_the_results": {"notes": ["This run failed a check, so its figures are only in these notes, as calculated, and aren't given as values. In r²SCAN the gap is only 0.28 eV, which is too small for us to rely on a response of third order. The program's own bound on the numerical error of its third-order response, in r²SCAN, stayed over a quarter of the largest entry on the meshes that were tried.", "The electrons' response keeps r²SCAN's own gap, which is about 0.4 eV on its k-mesh, though a mesh can miss the band edges. The cell is clamped, as above its acoustic resonances, so the part that a piezoelectric strain adds is left out.", "r in pm/V, with its electrons' and its ions' parts in brackets, and x along a, y along b and z normal to both: r₂₂ = +3.89 (+0.19, +3.69), r₃₂ = +2.56 (+0.75, +1.82), r₄₃ = −1.55 (+0.71, −2.26), r₅₂ = −1.22 (−0.06, −1.16), r₄₁ = −1.10 (−0.11, −0.99), r₁₂ = +0.47 (+0.01, +0.45), and the other independent entries are smaller.", "The largest coefficient for any polarisation of the light and direction of the field is 4.01 pm/V, for light polarised at θ = 60° from z and φ = 101° from x, and a field at θ = 71° from z and φ = −75° from x. The clamped permittivity along that field is 29.0.", "Of that coefficient, taken as positive, the electrons give +0.12 pm/V and the ions +3.89. An error of 0.06 eV/Å² in the force constants could change the largest r by up to about 0.77 pm/V.", "The electrons' refractive index n at low frequency is 2.146 for light polarised at θ = 76° from z and φ = 0° from x; 2.904 along c; 2.962 along b (x lies along a, and z is normal to a and b). A field E changes the refractive index n by −n³rE/2.", "The product n³r reaches 103 pm/V, for about the same light and field as r.", "The ratio of n³r to the clamped permittivity along the field reaches 3.63 pm/V, for light polarised at θ = 59° from z and φ = 99° from x, and a field at θ = 76° from z and φ = −56° from x. There n is 2.945, the clamped permittivity is 26.7, and r is 3.80 pm/V, of which the electrons give +0.18 pm/V and the ions +3.62. An error of 0.06 eV/Å² in the force constants could change the r in the largest n³r over the permittivity by up to about 0.69 pm/V.", "The k-points, the basis and the real-space grids leave an error of up to about 58% of the largest entry of χ⁽²⁾ or of the Raman tensors. That is the program's own bound, whose part from the k-points was 2 to 25 times the true error in our tests.", "The remaining notes are on the crystal's structure and ground state.", "The crystal's relaxation began in space group P1 with 28 atoms in the primitive cell, and ended within 0.03 Å of the higher symmetry of space group C2.", "In r²SCAN, a gap as narrow as this crystal's is often half the real one, or less."]}, "run_times": {"this_property": ["r²SCAN DFPT Raman tensors and χ⁽²⁾ with their ground state, 2 runs (28 atoms): 60 min (32 k-points, 6×6×6 k-mesh for the field's response in a reduced basis) and 4.5 h (75 k-points, 8×8×8 k-mesh for the field's response in a reduced basis) on 32 vCPUs.", "r²SCAN DFPT Raman tensors and χ⁽²⁾ with their ground state, stopped by an error (28 atoms, 147 k-points): 58 min on 16 vCPUs (Intel Xeon).", "r²SCAN DFPT Γ-point phonons, permittivity and Born charges with their ground state (28 atoms, 50 k-points, 320-point k-mesh for the field's response in a reduced basis): 2.4 h on 16 vCPUs (AMD EPYC).", "Together these used 230 vCPU-hours."]}}